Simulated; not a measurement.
{"formula": "Ca4As2Te", "space_group": "Fd-3m", "property": "electronic permittivity and Born charges", "method": {"name": "HSE06 perturbation theory, with the ions held, on the structure from r²SCAN+rVV10", "program": "dft", "known_error": "In our tests of HSE06 on 19 crystals without moments, the electronic permittivity was typically 2% from the measured one, and at worst 35% too low."}, "notes": ["The indices and the reflectance, at normal incidence, hold well below the gap and above the vibrations, and the polarisability is by Clausius and Mossotti's relation.", "Tensors have x along a and y in the plane of a and b, and a Born tensor is that of the atom at its site's listed position, with a row for each direction of the field.", "The structure's stability wasn't tested in HSE06.", "The values leave out spin–orbit coupling.", "The remaining notes are on the crystal's structure and ground state.", "The gap in r²SCAN+rVV10 is typically 20 to 30% too narrow, by our tests."], "caution": "The crystal's structure or ground state is in some doubt; see the notes after the results.", "structure": {"origin_choice": 2, "cell": {"a": 12.483}, "sites": [["Ca", "32e", 0.2323, 0.2323, 0.2323], ["As", "16c", 0, 0, 0], ["Te", "8b", 0.375, 0.375, 0.375]], "relaxed_in": "r²SCAN+rVV10", "starting_structure": "a calculated one from the Alexandria database"}, "values": {"electronic_permittivity": 5.07, "refractive_index": 2.25, "principal_refractive_indices": [2.252, 2.252, 2.252], "birefringence": 0.0, "reflectance_below_the_gap": 0.148, "electronic_polarisability_Å3_per_formula_unit": 33.4, "electronic_permittivity_tensor": [[5.07, 0, 0], [0, 5.07, 0], [0, 0, 5.07]], "born_charges_e": [{"site": "Ca", "mean": 1.91, "tensor": [[1.91, 0.08, 0.08], [0.08, 1.91, 0.08], [0.08, 0.08, 1.91]]}, {"site": "As", "mean": -2.7, "tensor": [[-2.7, -0.32, -0.32], [-0.32, -2.7, -0.32], [-0.32, -0.32, -2.7]]}, {"site": "Te", "mean": -2.23}]}, "ground_state": {"method": "r²SCAN+rVV10", "program": "dft", "energy_above_hull_meV_per_atom": 107, "magnetic_order": "none"}, "notes_on_the_results": {"notes": ["The remaining notes are on the crystal's structure and ground state.", "The crystal lies 107 meV per atom above another structure of this formula, one from our own calculations in space group I-42d."]}, "run_times": {"this_property": ["HSE06 single point (14 atoms, 2×2×2 k-mesh): 6 s on 16 vCPUs (AMD EPYC).", "HSE06 DFPT permittivity and Born charges with their ground state (14 atoms, 2×2×2 k-mesh, further k-points of its own for the field's response): 1.7 min on 16 vCPUs (Intel Xeon).", "Together these used 29 vCPU-minutes."]}}